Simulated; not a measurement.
{"formula": "K2ZnPH", "space_group": "P2_1/m", "property": "spin–orbit splittings at the band edges", "method": {"name": "r²SCAN with spin–orbit coupling", "program": "dft", "known_error": "In our tests on 11 semiconductors with no atom heavier than tellurium, r²SCAN's split-off energies were typically 5% under the measured ones (in Carrier and Wei, arXiv:cond-mat/0403409), while its gaps are usually too narrow, and its spin splittings have had only one test against measurement (Sakano et al., arXiv:1205.3005)."}, "notes": ["The bands, and so the gap, were made self-consistent with spin–orbit coupling, with no atom moved.", "The crystal has an inversion, which with time reversal keeps every level twofold, so no band's spins are split.", "Coordinates of k are in the reciprocal axes of the conventional cell.", "The remaining notes are on the crystal's structure and ground state.", "The gap in r²SCAN is typically 20 to 30% too narrow, by our tests."], "values": {"r²SCAN_gap_without_the_coupling_eV": 2.28, "r²SCAN_gap_with_the_coupling_eV": 2.28, "valence_top_at": "near k = (0.5, 0.42, 0)", "conduction_bottom_at": "near k = (0.31, 0, −0.25)", "valence_spin_splitting_meV": 0, "valence_spin_splitting_coefficient_α_eV_Å": 0, "conduction_spin_splitting_meV": 0, "conduction_spin_splitting_coefficient_α_eV_Å": 0}, "structure": {"cell": {"a": 6.825, "b": 4.04, "c": 9.349, "beta": 109.65}, "sites": [["K", "2e", 0.1848, 0.25, 0.4056], ["K", "2e", 0.2253, 0.25, 0.9531], ["Zn", "2e", 0.5353, 0.25, 0.7519], ["P", "2e", 0.6401, 0.25, 0.2865], ["H", "2e", 0.7996, 0.25, 0.8248]], "relaxed_in": "r²SCAN", "starting_structure": "a calculated one from the Alexandria database"}, "ground_state": {"method": "r²SCAN", "program": "dft", "energy_above_hull_meV_per_atom": 28, "magnetic_order": "none"}, "notes_on_the_results": {"notes": ["Without the coupling, neither edge is a threefold level that lies clear of the other bands, so no split-off energy is given."]}, "run_times": {"this_property": ["r²SCAN+SOC single point with band energies (10 atoms, 36 k-points, with a search for the band edges over many further k-points): 14 s on 16 vCPUs (Intel Xeon)."]}}